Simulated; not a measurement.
{"formula": "Cs3Sc2CrTe6", "space_group": "C2/m", "property": "orbital make-up of the electronic states", "method": {"name": "r²SCAN+rVV10, with Löwdin's projections of the states", "program": "our DFT code", "known_error": "In our tests on 61 crystals, our DFT code and VASP agreed within 0.05 eV on a centre and 1 point on a share nine times in ten, but another choice of orbitals often changes a share by 10 to 60% of itself, and typically moves a centre by 0.1 eV, or by 0.3 for an early metal's d and 0.7 for a metal's p."}, "notes": ["Our DFT code projects the states on free atoms' orbitals, made orthogonal by Löwdin's method, and our own script averages over energy, so counts and shares are approximate.", "A shell's centre is the mean energy of the middle 80% of its filled states, over all its element's atoms, and its marks are the means around their 10% and 90% points. Its count includes its share of the bonds, so a formally empty shell has one too.", "Energies are from the valence-band top, and states are counted down to −17 eV. A shell may have gaps between its marks, so its centre is a mean and needn't be a level. Weight in a distant band can pull a mark far out, and the centre too.", "The shares of the highest filled and the lowest empty state are means over any states that are degenerate with them. Those within 0.3 eV can differ, since a flatter band nearby can outweigh that state.", "The rest of the states lies in shells that aren't named, such as most elements' outer s, or in no orbital, as between the atoms. Most metals' empty p shells aren't projected on, so their neighbours' counts and shares take in part of that weight.", "The empty d shell of Cs isn't projected on, so the other atoms' shares take in part of that weight.", "The d shell of Sc is wide enough to take in part of the neighbours' states, so its weight in the filled states can be too high.", "These states are calculated without spin–orbit coupling, which would split Cs 5p and Te 5p.", "The remaining notes are on the crystal's structure and ground state.", "Without a U, the gap in r²SCAN+rVV10 of a compound with moments on an open d shell can be several times too narrow.", "With spin–orbit coupling a gap in r²SCAN+rVV10 is usually too narrow, so it needn't be nearer the real one than the gap without.", "r²SCAN+rVV10 can choose the wrong magnetic order, or give one to a crystal that really has none."], "caution": "The crystal's structure or ground state is in some doubt; see the notes after the results.", "structure": {"cell": {"a": 7.384, "b": 12.795, "c": 9.081, "beta": 105.75}, "sites": [["Cs", "2a", 0, 0, 0], ["Cs", "4g", 0, 0.3273, 0], ["Sc", "4h", 0, 0.1661, 0.5], ["Cr", "2d", 0, 0.5, 0.5], ["Te", "4i", 0.2399, 0, 0.6793], ["Te", "8j", 0.2187, 0.34, 0.6764]], "relaxed_in": "r²SCAN+rVV10", "starting_structure": "a calculated one from the Alexandria database"}, "values": {"filled_shells": {"Cs 5p": {"electrons_per_atom": 6.0, "centre_eV": -9.41, "lower_mark_eV": -10.1, "upper_mark_eV": -9.1}, "Sc 3d": {"electrons_per_atom": 1.6, "centre_eV": null, "lower_mark_eV": null, "upper_mark_eV": -1.2}, "Cr 3d": {"electrons_per_atom": 4.8, "centre_eV": -2.1, "lower_mark_eV": -3.5, "upper_mark_eV": -1.2}, "Te 5s": {"electrons_per_atom": 1.8, "centre_eV": -10.67, "lower_mark_eV": -11.3, "upper_mark_eV": -9.1}, "Te 5p": {"electrons_per_atom": 4.8, "centre_eV": -2.15, "lower_mark_eV": -3.6, "upper_mark_eV": -0.9}}, "shares_within_0.3_eV_of_the_valence_band_top_percent": {"Te 5p": 92, "Sc 3d": 3, "Cr 3d": 2, "the rest": 3}, "shares_within_0.3_eV_of_the_conduction_band_bottom_percent": {"Cr 3d": 37, "Te 5p": 36, "Sc 3d": 18, "Te 5s": 3, "the rest": 6}, "shares_of_the_highest_filled_state_percent": {"Te 5p": 98, "the rest": 2}, "shares_of_the_lowest_empty_state_percent": {"Cr 3d": 38, "Te 5p": 31, "Sc 3d": 20, "Te 5s": 3, "the rest": 9}, "other_spins_edge_below_the_valence_band_top_eV": 0.07, "other_spins_edge_above_the_conduction_band_bottom_eV": 0.29, "top_and_bottom_have_opposite_spins": false}, "ground_state": {"method": "r²SCAN+rVV10", "program": "our DFT code", "energy_above_hull_meV_per_atom": 21, "magnetic_order": "ferromagnetic", "kind_of_order_is_decided_in_this_method": false}, "notes_on_the_results": {"notes": ["Part of Sc 3d lies far down, among the s bands, which pull its lower mark down to −6.7 eV, and can pull its centre too, which comes out at −2.10 eV, so neither is given as a value.", "The highest energy at which Cs 5p holds most of the states is −8.92 eV, and the next band begins 4.65 eV above that.", "The remaining notes are on the crystal's structure and ground state.", "The magnetic order is undecided, since the lowest states are too close to rank with confidence.", "The gap depends on the order: in r²SCAN+rVV10 and on the same k-points, another state, with opposed spins and no net moment, has a gap that is 0.10 eV wider."]}, "run_times": {"this_property": ["Our DFT code, r²SCAN+rVV10 single point with density of states (12 atoms, 100 k-points, 567-point k-mesh for the density of states, spin-polarised): 2.9 min on 16 vCPUs (Intel Xeon)."]}}